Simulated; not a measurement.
{"formula": "BaFe(PO4)2", "space_group": "C2/m", "property": "band gap", "method": {"name": "HSE06, without phonons or spin–orbit coupling", "program": "dft", "known_error": "In our tests HSE06 and r²SCAN disagreed on which magnets are half-metals, as on Co₂MnSi and Co₂FeSi, and we have no test of one spin's gap against measurement."}, "notes": ["HSE06 exaggerates a metal's splitting of the spins, and can make a half-metal of one that really has no such gap, or no moments.", "The calculation keeps the crystal's symmetry, so it could miss a gap that needs orbitals or charges to order, or atoms to pair.", "The remaining notes are on the crystal's structure and ground state.", "r²SCAN+U can choose the wrong magnetic order, or give one to a crystal that really has none."], "caution": "The crystal's structure or ground state is in some doubt; see the notes after the results.", "structure": {"cell": {"a": 8.015, "b": 5.238, "c": 7.75, "beta": 95.85}, "sites": [["Ba", "2a", 0, 0, 0], ["Fe", "2c", 0, 0, 0.5], ["P", "4i", 0.3752, 0, 0.7008], ["O", "4i", 0.2374, 0, 0.5491], ["O", "4i", 0.3155, 0, 0.881], ["O", "8j", 0.0149, 0.2593, 0.3144]], "relaxed_in": "r²SCAN+U (U = 2.5 eV on Fe)", "starting_structure": "a calculated one, made by putting other elements into a structure from the Materials Project or the Crystallography Open Database and relaxing it with the learned potential PET-OMat"}, "values": {"band_gap_eV": 0.0, "gap_of_one_spin_eV": 3.13, "sizes_of_the_largest_moments_within_atomic_spheres_μB": {"Fe": 3.68}}, "ground_state": {"method": "r²SCAN+U", "program": "dft", "energy_above_hull_meV_per_atom": 57, "band_gap_eV": 0.0, "magnetic_order": "ferromagnetic", "kind_of_order_is_decided_in_this_method": false}, "notes_on_the_results": {"notes": ["It is a half-metal in HSE06: the minority spin has a gap of 3.13 eV, with the Fermi level about 0.2 eV above the gap's lower edge.", "In r²SCAN+U it is a half-metal too.", "The remaining notes are on the crystal's structure and ground state.", "The magnetic order is undecided, since the lowest states are too close to rank with confidence.", "The ground state's Fermi level lies about 0.3 eV below a gap of about 2.1 eV, with 1 hole between them for every 12 atoms.", "The crystal comes out as a metal with its U, which suits insulators: a U favours moments, and an order of charges or orbitals that would open a gap can be missed."]}, "run_times": {"this_property": ["HSE06 single point with band energies, 2 runs (12 atoms, 108 k-points, bands at 12 k-points, spin-polarised): 77 to 99 s each on 16 vCPUs (AMD EPYC).", "PBEsol+U single point, 2 runs (12 atoms, 18 k-points, spin-polarised): 5 to 14 s each on 4 vCPUs (Intel Xeon).", "PBEsol+U search for the lowest filling of the orbitals (12 atoms, 18 k-points, spin-polarised, light settings): 9 s on 4 vCPUs (Intel Xeon).", "Together these used 49 vCPU-minutes."]}}